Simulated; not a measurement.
{"formula": "NaBa4Re3O12", "space_group": "Im-3m", "property": "Bader charges", "method": {"name": "r²SCAN, with Bader's analysis of the density", "program": "our DFT code", "known_error": "In our tests on over 100 crystals, our DFT code's and VASP's mean charges of an element differed by 0.01 e in the median, and by about 0.3 e at most, in perchlorates, where our DFT code's match a calculation with all the electrons."}, "notes": ["A Bader charge is not an oxidation state: in a salt it's usually smaller, and in an alloy it also counts how the atoms share the space.", "Our own script averages the atoms' charges, and gives any maximum of the density on a bond between two like atoms of a non-metal or metalloid to those atoms.", "The values leave out spin–orbit coupling."], "structure": {"cell": {"a": 8.143}, "sites": [["Na", "2a", 0, 0, 0], ["Ba", "8c", 0.25, 0.25, 0.25], ["Re", "6b", 0, 0.5, 0.5], ["O", "12d", 0.25, 0, 0.5], ["O", "12e", 0.272, 0, 0]], "relaxed_in": "r²SCAN", "starting_structure": "a calculated one from the Alexandria database"}, "values": {"mean_charges_e": {"Na": 0.87, "Ba": 1.6, "Re": 2.48, "O": -1.23}, "mean_basin_volumes_Å3": {"Na": 6.6, "Ba": 21.3, "Re": 10.2, "O": 12.3}}, "ground_state": {"method": "r²SCAN", "program": "our DFT code", "energy_above_hull_meV_per_atom": 54, "magnetic_order": "none"}, "notes_on_the_results": {"notes": ["The remaining notes are on the crystal's structure and ground state.", "At its size, the gap in r²SCAN is typically 20 to 40% too narrow, by our tests, and can be under half the real one."]}, "run_times": {"this_property": ["Our DFT code, r²SCAN single point with Bader charges (20 atoms, 6×6×6 k-mesh): 38 s on 4 vCPUs (Intel Xeon)."]}}